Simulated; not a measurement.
{"formula": "Ca2LaTaN4", "space_group": "Pmn2_1", "property": "infrared spectrum", "method": {"name": "r²SCAN, from the harmonic vibrations at Γ and the Born charges", "program": "dft", "known_error": "In our tests of r²SCAN on 200 measured infrared and Raman lines of 41 crystals, half of the frequencies were within 1.6% and nine in ten within 7%, soft ones worst, but no intensity was compared with a measurement."}, "notes": ["By symmetry, the optical modes are 10A2, seen in Raman spectra alone; and 13A1 + 9B1 + 13B2, seen in both Raman and infrared spectra.", "Only a few kinds of bond are examined in naming a mode's motion, so it may also stretch others.", "The lines are at their harmonic, transverse frequencies. Stability away from Γ wasn't calculated. Intensities are areas, averaged over directions and for a mole of the formula as it's written. A relative one has the largest as 100, and is null where symmetry forbids the line. Brackets give the direction of the field that is absorbed. Only the main shares of the kinetic energy are given.", "The values leave out spin–orbit coupling.", "The remaining notes are on the crystal's structure and ground state.", "The gap in r²SCAN is typically 20 to 30% too narrow, by our tests."], "values": {"infrared_active_lines": 35, "strongest_line_cm-1": 587, "its_intensity_km_per_mol": 2395, "total_intensity_km_per_mol": 9168, "highest_polar_longitudinal_frequency_cm-1": 799, "lines": [{"frequency_cm-1": 64, "symmetry": "A2", "relative_intensity": null, "raman_active": true, "kinetic_energy": "La 48%, Ta 31%"}, {"frequency_cm-1": 100, "symmetry": "A1 (∥ c)", "relative_intensity": 0, "raman_active": true, "kinetic_energy": "La 63%, Ta 25%"}, {"frequency_cm-1": 106, "symmetry": "B2 (∥ b)", "relative_intensity": 0, "raman_active": true, "kinetic_energy": "La 73%, Ta 23%"}, {"frequency_cm-1": 126, "symmetry": "B2 (∥ b)", "relative_intensity": 0, "raman_active": true, "kinetic_energy": "Ta 59%, La 23%", "motion": "shifts TaN₄ groups"}, {"frequency_cm-1": 132, "symmetry": "A1 (∥ c)", "relative_intensity": 1, "raman_active": true, "kinetic_energy": "Ta 51%, La 32%", "motion": "shifts TaN₄ groups"}, {"frequency_cm-1": 137, "symmetry": "B1 (∥ a)", "relative_intensity": 1, "raman_active": true, "kinetic_energy": "La 46%, Ca 28%"}, {"frequency_cm-1": 141, "symmetry": "A2", "relative_intensity": null, "raman_active": true, "kinetic_energy": "Ca 62%, N 19%, La 18%"}, {"frequency_cm-1": 149, "symmetry": "A1 (∥ c)", "relative_intensity": 11, "raman_active": true, "kinetic_energy": "La 52%, Ta 31%"}, {"frequency_cm-1": 154, "symmetry": "A2", "relative_intensity": null, "raman_active": true, "kinetic_energy": "Ta 46%, La 25%, Ca 18%"}, {"frequency_cm-1": 171, "symmetry": "B2 (∥ b)", "relative_intensity": 2, "raman_active": true, "kinetic_energy": "La 59%, Ta 29%"}, {"frequency_cm-1": 193, "symmetry": "B1 (∥ a)", "relative_intensity": 0, "raman_active": true, "kinetic_energy": "Ca 75%, La 17%"}, {"frequency_cm-1": 194, "symmetry": "A2", "relative_intensity": null, "raman_active": true, "kinetic_energy": "Ca 88%"}, {"frequency_cm-1": 207, "symmetry": "A1 (∥ c)", "relative_intensity": 6, "raman_active": true, "kinetic_energy": "Ca 82%"}, {"frequency_cm-1": 212, "symmetry": "B1 (∥ a)", "relative_intensity": 9, "raman_active": true, "kinetic_energy": "Ca 59%, Ta 26%"}, {"frequency_cm-1": 228, "symmetry": "B2 (∥ b)", "relative_intensity": 3, "raman_active": true, "kinetic_energy": "Ca 77%"}, {"frequency_cm-1": 234, "symmetry": "B1 (∥ a)", "relative_intensity": 3, "raman_active": true, "kinetic_energy": "Ca 83%"}, {"frequency_cm-1": 237, "symmetry": "B2 (∥ b)", "relative_intensity": 1, "raman_active": true, "kinetic_energy": "Ca 83%"}, {"frequency_cm-1": 243, "symmetry": "A2", "relative_intensity": null, "raman_active": true, "kinetic_energy": "Ca 90%"}, {"frequency_cm-1": 258, "symmetry": "A1 (∥ c)", "relative_intensity": 0, "raman_active": true, "kinetic_energy": "Ca 86%"}, {"frequency_cm-1": 270, "symmetry": "A1 (∥ c)", "relative_intensity": 3, "raman_active": true, "kinetic_energy": "Ca 75%"}, {"frequency_cm-1": 286, "symmetry": "B2 (∥ b)", "relative_intensity": 0, "raman_active": true, "kinetic_energy": "N 59%, Ca 36%"}, {"frequency_cm-1": 288, "symmetry": "B2 (∥ b)", "relative_intensity": 1, "raman_active": true, "kinetic_energy": "Ca 64%, N 28%"}, {"frequency_cm-1": 294, "symmetry": "A2", "relative_intensity": null, "raman_active": true, "kinetic_energy": "N 85%", "motion": "turns TaN₄ groups"}, {"frequency_cm-1": 303, "symmetry": "A1 (∥ c)", "relative_intensity": 11, "raman_active": true, "kinetic_energy": "N 82%", "motion": "stretches La–N"}, {"frequency_cm-1": 316, "symmetry": "B1 (∥ a)", "relative_intensity": 4, "raman_active": true, "kinetic_energy": "N 81%, Ca 16%", "motion": "turns TaN₄ groups"}, {"frequency_cm-1": 338, "symmetry": "A2", "relative_intensity": null, "raman_active": true, "kinetic_energy": "N 80%, Ca 15%", "motion": "turns TaN₄ groups"}, {"frequency_cm-1": 343, "symmetry": "A1 (∥ c)", "relative_intensity": 28, "raman_active": true, "kinetic_energy": "N 85%", "motion": "bends TaN₄ groups"}, {"frequency_cm-1": 356, "symmetry": "B1 (∥ a)", "relative_intensity": 1, "raman_active": true, "kinetic_energy": "N 96%", "motion": "turns TaN₄ groups"}, {"frequency_cm-1": 385, "symmetry": "B2 (∥ b)", "relative_intensity": 0, "raman_active": true, "kinetic_energy": "N 86%", "motion": "bends TaN₄ groups"}, {"frequency_cm-1": 394, "symmetry": "B1 (∥ a)", "relative_intensity": 15, "raman_active": true, "kinetic_energy": "N 88%", "motion": "bends TaN₄ groups"}, {"frequency_cm-1": 403, "symmetry": "A2", "relative_intensity": null, "raman_active": true, "kinetic_energy": "N 94%", "motion": "bends TaN₄ groups"}, {"frequency_cm-1": 406, "symmetry": "A1 (∥ c)", "relative_intensity": 3, "raman_active": true, "kinetic_energy": "N 94%", "motion": "bends TaN₄ groups"}, {"frequency_cm-1": 442, "symmetry": "B2 (∥ b)", "relative_intensity": 45, "raman_active": true, "kinetic_energy": "N 91%", "motion": "bends TaN₄ groups"}, {"frequency_cm-1": 488, "symmetry": "B2 (∥ b)", "relative_intensity": 2, "raman_active": true, "kinetic_energy": "N 96%", "motion": "bends TaN₄ groups"}, {"frequency_cm-1": 496, "symmetry": "B1 (∥ a)", "relative_intensity": 15, "raman_active": true, "kinetic_energy": "N 92%", "motion": "bends TaN₄ groups"}, {"frequency_cm-1": 503, "symmetry": "A2", "relative_intensity": null, "raman_active": true, "kinetic_energy": "N 93%", "motion": "bends TaN₄ groups"}, {"frequency_cm-1": 512, "symmetry": "A1 (∥ c)", "relative_intensity": 1, "raman_active": true, "kinetic_energy": "N 97%", "motion": "bends TaN₄ groups"}, {"frequency_cm-1": 587, "symmetry": "B1 (∥ a)", "relative_intensity": 100, "raman_active": true, "kinetic_energy": "N 91%", "motion": "stretches Ta–N antisymmetrically"}, {"frequency_cm-1": 591, "symmetry": "A1 (∥ c)", "relative_intensity": 0, "raman_active": true, "kinetic_energy": "N 91%", "motion": "stretches Ta–N antisymmetrically"}, {"frequency_cm-1": 627, "symmetry": "A1 (∥ c)", "relative_intensity": 63, "raman_active": true, "kinetic_energy": "N 94%", "motion": "stretches Ta–N antisymmetrically"}, {"frequency_cm-1": 628, "symmetry": "A2", "relative_intensity": null, "raman_active": true, "kinetic_energy": "N 91%", "motion": "stretches Ta–N antisymmetrically"}, {"frequency_cm-1": 638, "symmetry": "B2 (∥ b)", "relative_intensity": 37, "raman_active": true, "kinetic_energy": "N 92%", "motion": "stretches Ta–N antisymmetrically"}, {"frequency_cm-1": 669, "symmetry": "B2 (∥ b)", "relative_intensity": 13, "raman_active": true, "kinetic_energy": "N 94%", "motion": "stretches Ta–N antisymmetrically"}, {"frequency_cm-1": 795, "symmetry": "A1 (∥ c)", "relative_intensity": 2, "raman_active": true, "kinetic_energy": "N 100%", "motion": "stretches Ta–N symmetrically"}, {"frequency_cm-1": 798, "symmetry": "B2 (∥ b)", "relative_intensity": 0, "raman_active": true, "kinetic_energy": "N 99%", "motion": "stretches Ta–N symmetrically"}]}, "structure": {"cell": {"a": 7.709, "b": 6.746, "c": 5.414}, "sites": [["Ca", "4b", 0.2468, 0.1661, 0], ["La", "2a", 0, 0.3498, 0.4983], ["Ta", "2a", 0, 0.6813, 0.0288], ["N", "2a", 0, 0.3929, 0.9641], ["N", "2a", 0, 0.6822, 0.3834], ["N", "4b", 0.2187, 0.8173, 0.9446]], "relaxed_in": "r²SCAN", "starting_structure": "a calculated one from the Alexandria database"}, "ground_state": {"method": "r²SCAN", "program": "dft", "energy_above_hull_meV_per_atom": 0, "magnetic_order": "none"}, "notes_on_the_results": {"notes": ["The Born charges, as means over directions and each element's atoms, are 2.24 for Ca, 3.86 for La, 3.22 for Ta and −2.89 for N. A line's dipole needn't follow from the mean Born charges, since their principal values run from 3.07 to 4.42 for La, from 2.52 to 3.90 for Ta and from −4.58 to −1.75 for N."]}, "run_times": {"this_property": ["r²SCAN DFPT Γ-point phonons, permittivity and Born charges with their ground state (16 atoms, 48 k-points, further k-points of its own for the field's response): 55 s on 16 vCPUs (AMD EPYC)."]}}